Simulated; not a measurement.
{"formula": "Y(SeO3)F", "space_group": "P2_1/m", "property": "point defect", "of": {"defect": "Ce on Y's site"}, "method": {"name": "r²SCAN supercell at one k-point, searched from several starting structures in PBEsol, corrected for its size, and set against HSE06's band edges", "program": "VASP 6.6.1, with our DFT code for the band edges and the permittivity, and pydefect 0.10.1 for the correction", "known_error": "Levels of a 4f shell weren't checked against measurement, but in r²SCAN Eu's lay 1.1 and 2.9 eV nearer the valence band, in two crystals, than an empirical model of spectra puts them; formation energies were 0.5 eV off for Schottky and Frenkel pairs, nearly all in halides, and a like calculation of neutral oxygen vacancies was 0.8 eV off."}, "notes": ["Charges from +1 to −3 were calculated, in a supercell of 48 atoms whose images lie 9.6 Å apart. There, at one mean-value k-point, away from Γ, VASP relaxed 19 defect structures with PBEsol, and then, with r²SCAN, the best at each charge that the defect held. A relaxation stops, often at its first step in the second functional, once it is predicted to gain under 4 meV more in the first or 8 meV in the second, and that gain is counted. One that runs out of steps may have up to 50 meV left. The size correction (after Kumagai and Oba) uses a static permittivity of 4.9 to 10.1 by axis.", "Only the nearest neighbours are listed, so longer bonds may be left out.", "The remaining notes are on the crystal's structure and ground state.", "A real form can lie above another if it is made at high pressure or temperature. DFT can also misrank two forms, as r²SCAN puts rutile above anatase, and hcp Co above bcc.", "The gap in r²SCAN is typically 20 to 30% too narrow, by our tests."], "caution": "Some of these results are doubtful; see the notes after them.", "values": {"stable_charges": null, "transition_levels": null, "formation_energy_with_fermi_level_at_valence_band_top_eV": null, "formation_energy_with_fermi_level_in_mid_gap_eV": null}, "structure": {"cell": {"a": 4.387, "b": 7.013, "c": 6.562, "beta": 95.62}, "sites": [["Y", "2e", 0.0397, 0.25, 0.1326], ["Se", "2e", 0.8175, 0.25, 0.6486], ["O", "2e", 0.0777, 0.25, 0.4796], ["O", "4f", 0.0564, 0.574, 0.1806], ["F", "2e", 0.5392, 0.25, 0.1412]], "relaxed_in": "r²SCAN", "starting_structure": "a calculated one from the Materials Project"}, "ground_state": {"method": "r²SCAN", "program": "our DFT code", "energy_above_hull_meV_per_atom": 11, "magnetic_order": "none"}, "notes_on_the_results": {"notes": ["The band edges are HSE06's, by our DFT code, 5.5 eV apart. Aligned by the mean electrostatic potential, HSE06's valence-band top lies 0.60 eV below r²SCAN's, and its conduction-band bottom 0.46 eV above r²SCAN's, whose gap is 4.44 eV with the supercell's settings. Unless it is said below, a deep level stays put while those edges move, so its depth changes by that edge's shift.", "The defect's levels aren't settled, since at a charge of −3 the whole cell rearranged. Started from the same rearrangement, the perfect supercell gains nothing that matters in PBEsol, so the rearrangement is the defect's own, and reaches too far for this cell.", "The study goes on without counting those runs of the defect, so none of the numbers below is settled. That leaves no calculated state at a charge of −3, though one there may be stable. It may lie far lower, so any formation energy below may be far too high, and any charge beyond those that were calculated is a guess. As the Fermi level rises through the gap, the defect's charge goes from +1 to 0, then −2. (+1/0) lies 2.00 eV above the valence-band top and 3.50 eV below the conduction-band bottom. (0/−2) lies 4.55 eV above the valence-band top and 0.95 eV below the conduction-band bottom. It takes more than one electron at once, but there the charge −1 lies 0.09 eV higher, so near that a negative U isn't shown. A missing state could only deepen the donor level.", "At a charge of +1, it has 2 F at 2.20 Å and 5 O at 2.23 to 2.42 Å, where Y had 2 F at 2.19 Å and 5 O at 2.27 to 2.40 Å. At a charge of 0, with one unpaired electron and 98% of the atoms' spin on one Ce, it has 2 F at 2.28 to 2.31 Å and 5 O at 2.35 to 2.51 Å, where Y had 2 F at 2.19 Å and 5 O at 2.27 to 2.40 Å. At a charge of −2, with one unpaired electron and 96% of the atoms' spin on one Ce, it has 3 O at 2.07 to 2.54 Å and 2 F at 2.38 Å, where Y had 2 F at 2.19 Å and 5 O at 2.27 to 2.40 Å (of which 2 O are now 2.55 to 2.65 Å away), and lies 0.3 Å off the site, and one Se atom has moved 0.9 Å away from the defect's site.", "Formation energy, not settled: 0.56 eV with the Fermi level in mid-gap (−1.43 eV at the valence-band top and −1.34 eV at the conduction-band bottom), under the conditions of growth that favour the defect most, with chemical potentials, counted from the elements at 0 K, of −8.70 eV for Ce and −8.79 eV for Y, in equilibrium with elemental Se, solid YF₃ from the Materials Project, solid Y₃(SeO₃)₄F (structure by analogy), solid CeO₂ from the Materials Project and solid Ce(SeO₃)₂ from the Materials Project. Where the energy is below zero, the defect would form until it had moved the Fermi level. These energies put the crystal 11 meV per atom above its competing phases of other formulas, which is within the functional's error, so it is taken as level with them, which narrows the chemical potentials' range or fixes them.", "At a charge of +1 the defect can capture an electron from the conduction-band bottom, which frees 3.50 eV. Its luminescence isn't settled, since its levels aren't, so these numbers are only for information. The atoms then move, by 2.3 amu^½ Å in mass-weighted distance, and give 1.06 eV to phonons, so the emission peaks at 2.44 eV. Of that relaxation, 0.49 eV is the correction for the cell's size, mostly for the ions' polarisation beyond it. The motion and its forces are only those within the cell. By the forces that set off that motion, the phonons' mean energy is 76 meV, and so the Huang–Rhys factor is 14. That makes the band 0.67 eV wide at half its height in the cold, and 0.71 eV at 300 K. The two states' parabolas cross 1.4 eV up, which is the classical barrier to capture without light. Any error in HSE06's gap passes into these energies.", "At a charge of −3 at least one starting structure didn't settle, or rearranged the whole cell, and is left out. Where Ce has a partly filled d or f shell, its levels are less sure, since r²SCAN misplaces such a shell. Spin–orbit coupling is left out, though it is strong in the f shell of Ce.", "These further numbers aren't settled. A state at a charge of −3 isn't counted, since the whole cell rearranged. If it is counted, then by r²SCAN's own states, at +1, 0, −1, −2 and −3, (0/−3) lies 1.48 eV below the conduction-band bottom.", "The remaining notes are on the crystal's structure and ground state.", "Another structure of this formula, one from the Materials Project in space group P2_1/c, lies 7 meV per atom below the crystal."]}, "run_times": {"this_property": ["Our DFT code, r²SCAN single point (12 atoms, 48 k-points): 6 s on 4 vCPUs (Intel Xeon 6975P-C).", "Our DFT code, HSE06 single point with band energies (12 atoms, 24 k-points, bands at 3 k-points): 42 s on 16 vCPUs (Intel Xeon).", "Our DFT code, r²SCAN single point with band energies (12 atoms, 84 k-points, bands at 4 k-points): 10 s on 4 vCPUs (Intel Xeon 6975P-C).", "Our DFT code, r²SCAN DFPT Γ-point phonons, permittivity and Born charges with their ground state (12 atoms, 48 k-points, further k-points of its own for the field's response): 40 s on 4 vCPUs (AMD EPYC 9R45).", "pydefect, finite-size charge corrections, 20 runs: 2 to 3 s each on 4 vCPUs, summing to 45 s.", "Its runs, timed or not, include those on the perfect crystal, and any on an element, but not those behind its hull of competing phases."]}}